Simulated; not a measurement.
{"step": "CHNH2* → NH2* + CH*", "face": "W(110)", "about": "Part of a network of reactions for the thermal atomic layer deposition of W on itself. The slab was cut from the crystal at rev-vdW-DF2's lattice (a = 3.172 Å), and is 6.7 Å thick, with its lowest 50% of atoms held. In rev-vdW-DF2's tests of this slab with Cl, CO and an adatom, a finer k-mesh than the energies' moved an energy of adsorption by up to 0.04 eV (2.1%), a wider cell (where the site was the same) by 0.010 eV (0.5%), and more held layers by 0.02 eV (0.8%), where the percentages are of those energies' mean size.", "method": "Plane-wave PAW DFT in our DFT code. rev-vdW-DF2 made the structures and vibrations, from starts that learned potentials proposed, and r²SCAN+rVV10, optB88-vdW and RPBE are single points on those structures. optB88-vdW is close kin to rev-vdW-DF2, so their agreement shows little, and RPBE has no dispersion, so it binds large fragments too weakly. A star marks what is adsorbed. Each fragment is alone in its cell on a clean face, where a film that grows is crowded and rough. Energies are electronic, with no zero-point energy unless they say so. The slab is W64, with its lowest 32 atoms held, in a cell of 1.14 nm² by 22.5 Å, with a dipole correction. Its k-mesh is 3×3 for structures and 3×3 for energies, which are extrapolated from a Gaussian smearing of 0.2 eV. Each energy had a search for lower electronic states. rev-vdW-DF2's also tested for a magnet, and the other methods have spin only where it found one. Wavenumbers are with the slab held still, so by the reduced mass the stretch of a bond to one of its atoms is too low, by up to about half where that atom is much the lighter. Reactants and products are each at their lowest found, and apart, from runs that aren't among those timed here. Atoms count as bonded within 1.22 times the sum of their covalent radii plus 0.1 Å, and hollows of different stacking aren't told apart.", "search": "The learned potential PET-MAD began 18 scans and 40 guesses with the bonds half made, and refined the lowest, which it also tried at 24 other places. Another learned potential climbed from 32 copies of the lowest tops. DFT tried 2 of the lowest paths, and a lower one may exist. Moves between sites and conformers are taken to be faster than the step. One calculator jumped between all these structures, which is the likely cause of any warning on its trajectory's energy.", "known_errors": ["Against 15 barriers of small molecules on Ru, Rh, Ir and NiAl, derived from measurements (three are those of functionals that match molecular beams, one of them RPBE), the mean absolute error was 0.41 eV (46% of the mean size) in rev-vdW-DF2, 0.50 (55%) in r²SCAN+rVV10, 0.35 (39%) in optB88-vdW and 0.16 (18%) in RPBE. On average rev-vdW-DF2 put the 7 from the gas 0.56 eV (77%) too low, the 5 splittings on the surface 0.29 eV (31%) too low and the 3 recombinations 0.28 eV (22%) too high. In rev-vdW-DF2, 29 differences between them of over 0.2 eV (0.87 on average) were 58% off, and 86% had the right sign. So rev-vdW-DF2 missed our pass mark (0.2 eV and 25%, with differences under 50% off and 85% right in sign). RPBE met it. Trends between faces are barely tested. No measured case had a halogen, a precursor or a large ligand, or was on Mo or a silicide.", "A random 162 steps were searched again on PET-MAD alone, about three times as hard and from another seed. In rev-vdW-DF2 its top was over 0.1 eV lower (about 14% of a typical barrier) in 24, and that much higher in 11. Only 10 of the lower ones were converged saddles that lead to the products, and those were at most 0.5 eV lower.", "As a test of the program alone, VASP made r²SCAN+rVV10 single points on the same structures for 1099 steps of smaller fragments without spin. Its barriers differed from our DFT code's by a mean 0.004 eV (0.6% of their mean size), and by at most 0.03."], "outcome": "The top is a saddle that was converged on DFT's forces, with a negative curvature along its mode. DFT relaxations from its two sides gave the structures before and after it. Those could stop at 0.05 eV/Å, so either may be a shelf and no true minimum.", "top_above_the_reactants_eV": {"rev-vdW-DF2": 0.48, "r²SCAN+rVV10": 0.49, "optB88-vdW": 0.44, "RPBE": 0.45, "range": "0.05 eV, 11% of their mean size (0.05 eV without RPBE)"}, "reaction_energy_eV": {"rev-vdW-DF2": -1.54, "r²SCAN+rVV10": -1.7, "optB88-vdW": -1.57, "RPBE": -1.55, "range": "0.16 eV, 10% of their mean size (0.16 eV without RPBE)", "signs": "agree"}, "rates": {"about": "By transition-state theory, at kT/h over the highest in free energy of the top and the two sides, with no tunnelling, diffusion or count of equivalent paths. Where two fragments meet, a constant is per site, and is to be multiplied by both coverages. The adsorbate's atoms vibrate harmonically on a rigid slab, with imaginary modes and those under 50 cm⁻¹ raised to that, which understates the entropy of what is loosely bound.", "°C": [200, 300, 400], "forward": {"rev-vdW-DF2_zero_point_change_to_the_top_eV": -0.07, "rev-vdW-DF2_prefactor_over_the_top_at_300_°C_per_s": "1.6e+13", "log10_rate_constant_per_s": {"rev-vdW-DF2": [8.8, 9.6, 10.2], "r²SCAN+rVV10": [8.7, 9.5, 10.1], "optB88-vdW": [9.2, 9.9, 10.5], "RPBE": [9.1, 9.9, 10.5], "range": [0.5, 0.4, 0.4], "range_without_RPBE": [0.5, 0.4, 0.4]}}, "backward": {"rev-vdW-DF2_zero_point_change_to_the_top_eV": -0.02, "rev-vdW-DF2_prefactor_over_the_top_at_300_°C_per_s": "9.9e+12", "log10_rate_constant_per_s": {"rev-vdW-DF2": [-8.3, -4.6, -1.9], "r²SCAN+rVV10": [-10.2, -6.1, -3.3], "optB88-vdW": [-8.3, -4.5, -1.9], "RPBE": [-8.1, -4.4, -1.7], "range": [2.1, 1.7, 1.6], "range_without_RPBE": [1.9, 1.6, 1.4]}}}, "in_rev-vdW-DF2": {"apart": {"CHNH2*": "C to 3 W; H to 1 W; N to 1 W", "CH*": "C to 4 W", "NH2*": "N to 2 W"}, "along_the_path": {"before": {"eV_against_the_top_on_the_structures_mesh": -0.41, "parting_C1–N3_Å": 1.47, "bonded": "C to 3 W; N to 1 W"}, "top": {"eV_against_the_top_on_the_structures_mesh": 0.0, "parting_C1–N3_Å": 1.9, "bonded": "C to 3 W; N to 1 W"}, "after": {"eV_against_the_top_on_the_structures_mesh": -1.98, "parting_C1–N3_Å": 3.5, "bonded": "C to 4 W; N to 2 W"}}, "at_the_top": {"bonds_to_the_slab_Å": {"C1–W(s)": [2.16, 2.16, 2.35], "N3–W(s)": [2.07]}, "own_bonds_Å": {"C1–H2": 1.1, "N3–H4": 1.02, "N3–H5": 1.02}, "bader_charge_e": -0.94, "bader_charges_e": {"C1": -0.77, "H2": 0.08, "N3": -1.01, "H4": 0.38, "H5": 0.38}, "work_function_eV": {"clean": 5.02, "with_it": 4.4}, "d_band_centre_of_the_bonded_atoms_when_clean_eV": 0.0, "largest_move_of_a_slab_atom_Å": 0.13, "wavenumbers_cm-1": "480i 138 191 401 464 493 503 640 735 739 973 1480 2999 3359 3475", "structure_Å": "C1 0.00 0.00 1.44; H2 -0.39 0.28 2.42; N3 1.42 -1.01 2.19; H4 1.96 -0.35 2.76; H5 0.99 -1.74 2.76; W(s) -1.20 -1.13 0.04; W(s) 1.60 -1.13 0.13; W(s) 0.67 1.51 0.04"}}, "run_times": ["a search for a fragment's poses with the learned potential PET-MAD (69 atoms): 111 s on 16 vCPUs (AMD EPYC).", "a search for a step's saddles with the learned potential PET-MAD (69 atoms): 641 s on 16 vCPUs (Intel Xeon).", "rev-vdW-DF2 search for a saddle and its ends in our DFT code, with the learned potential PET-MAD choosing the steps (69 atoms): 2,105 s on 16 vCPUs (Intel Xeon).", "rev-vdW-DF2 relaxation of a slab in our DFT code (64 atoms): 78 s on 16 vCPUs (Intel Xeon).", "rev-vdW-DF2 single point on a slab in our DFT code, with a search for lower electronic states, 3 runs (64 to 69 atoms): 35 to 337 s each on 16 vCPUs (AMD EPYC).", "r²SCAN+rVV10 single point on a slab in our DFT code, with a search for lower electronic states, 2 runs (64 to 69 atoms): 196 to 234 s each on 16 vCPUs (Intel Xeon).", "optB88-vdW single point on a slab in our DFT code, with a search for lower electronic states, 2 runs (64 to 69 atoms): 54 to 75 s each on 16 vCPUs (AMD EPYC).", "RPBE single point on a slab in our DFT code, with a search for lower electronic states, 2 runs (64 to 69 atoms): 36 to 37 s each on 16 vCPUs (AMD EPYC).", "searches for saddles and their ends with a learned potential, and not DFT (69 atoms): 14 s on one shared H100.", "rev-vdW-DF2 force constants of an adsorbate by finite differences in our DFT code (69 atoms): 719 s on 16 vCPUs (AMD EPYC)."]}